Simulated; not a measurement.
{"material": "amorphous Ge₉Ag₅Te₆₆S₂₀", "nominal_atomic_percent": {"Ag": 5.0, "Ge": 9.0, "S": 20.0, "Te": 66.0}, "how_its_cells_were_made": "The learned potential PET-MAD-S 1.6 cooled 6 melts of about 100 atoms (starting temperature 1100 to 1400 K) at 12 to 15 K/ps, under 1 GPa and with its pressure corrected to DFT's, to 45% of their starting temperature, and then to 300 K in a few ps. VASP, in r²SCAN+rVV10 without spin, then relaxed each glass's atoms and volume at 0 K. The melts were cooled under a load, which was chosen to bring six trial glasses near their measured densities. So fast a quench leaves more disorder than a real glass has, and the composition may really crystallise or unmix.", "cell": "Number 5 of 6. One cell's values scatter about the glass's.", "atoms_in_the_cell": {"Ag": 4, "Ge": 9, "S": 20, "Te": 65}, "structure": {"method": "A learned potential's quench, last relaxed in r²SCAN+rVV10 by our DFT code.", "cubic_cell_side_angstrom": 14.687, "positions_angstrom": {"Ag": [[4.41, 8.92, 13.78], [14.53, 6.58, 9.64], [0.6, 0.08, 8.53], [2.27, 4.13, 3.14]], "Ge": [[13.94, 9.13, 3.68], [4.06, 1.97, 11.38], [8.23, 5.2, 10.14], [11.06, 9.84, 8.74], [13.48, 0.69, 14.69], [5.41, 0.75, 3.82], [6.39, 8.21, 4.32], [7.57, 11.64, 9.34], [7.52, 2.13, 10.11]], "S": [[9.34, 5.38, 4.6], [0.06, 14.43, 6.15], [14.3, 0.46, 10.76], [6.23, 1.45, 11.8], [12.21, 9.92, 2.62], [11.64, 5.98, 1.28], [14.0, 13.47, 13.71], [0.35, 3.7, 1.55], [3.2, 0.42, 12.66], [6.65, 3.77, 8.95], [5.72, 10.95, 10.3], [12.68, 0.59, 2.03], [8.42, 13.48, 10.47], [7.5, 0.04, 4.4], [8.92, 9.76, 9.48], [8.29, 0.3, 8.97], [4.81, 9.73, 3.81], [11.28, 10.18, 6.53], [5.05, 2.65, 4.94], [9.25, 3.18, 11.04]], "Te": [[14.52, 3.79, 8.88], [13.16, 11.75, 0.74], [12.58, 8.99, 12.77], [5.64, 14.16, 7.29], [10.27, 12.3, 3.75], [0.98, 6.67, 6.5], [1.2, 1.96, 0.21], [0.62, 3.56, 12.21], [11.86, 3.66, 9.66], [0.49, 9.65, 14.38], [6.37, 8.33, 11.94], [13.18, 8.39, 6.17], [2.31, 11.77, 11.57], [6.96, 5.64, 12.63], [8.4, 11.25, 1.96], [2.1, 8.22, 10.08], [13.88, 6.4, 12.58], [4.4, 6.54, 9.82], [9.53, 0.2, 2.99], [1.85, 7.4, 13.01], [3.31, 4.31, 12.3], [11.06, 1.07, 5.31], [8.28, 2.41, 14.35], [7.42, 12.06, 6.81], [9.06, 2.5, 6.52], [6.15, 7.8, 8.11], [2.26, 6.87, 3.87], [10.38, 4.87, 6.84], [1.86, 2.75, 5.53], [2.87, 11.12, 14.35], [10.24, 13.25, 14.04], [14.56, 6.88, 2.48], [14.43, 13.0, 2.94], [4.35, 7.06, 1.26], [7.78, 14.42, 0.14], [4.85, 0.93, 1.31], [11.86, 7.39, 9.07], [10.08, 7.5, 3.76], [2.48, 9.01, 7.19], [12.0, 3.59, 1.8], [3.32, 1.47, 8.88], [12.07, 1.01, 10.88], [7.06, 7.17, 2.0], [3.85, 13.82, 5.18], [10.75, 6.96, 11.97], [6.07, 11.77, 3.43], [13.18, 12.7, 6.14], [9.46, 11.25, 12.36], [11.38, 13.56, 8.08], [4.63, 13.18, 11.52], [9.64, 5.92, 14.42], [1.32, 10.77, 3.71], [4.45, 4.08, 1.18], [6.09, 4.29, 3.46], [14.01, 3.89, 6.05], [12.06, 2.48, 13.44], [7.92, 9.54, 14.0], [5.31, 6.33, 5.85], [0.24, 10.6, 8.01], [12.36, 11.77, 10.0], [2.21, 14.45, 1.98], [2.21, 12.44, 8.55], [9.15, 3.32, 2.12], [8.53, 9.08, 5.5], [3.15, 4.02, 7.68]]}}, "density": {"method": "The volume that VASP's r²SCAN+rVV10 gave after the learned potential's quench.", "known_error": "It was about 4% under the measured density in 32 chalcogenide glasses and films.", "g_per_cm3": 5.25}, "thermal_conductivity": {"method": "Calculated by the harmonic theory of Allen and Feldman, in r²SCAN+rVV10 without spin, by our plane-wave PAW DFT code. That relaxed the cell's atoms again at its volume, to 0.003 eV/Å, and found its force constants by perturbation theory, at 420 eV and Γ. They were interpolated to 4×4×4 wavevectors. The long-ranged forces of the Born charges are left out in this cell, where the filled and empty levels at that k-point, which may be a defect's, lie within 0.5 eV, and the levels there are smeared by 0.05 eV. A mode's diffusivity sums its couplings to the others by the heat flux, and we gave that sum's delta function a Gaussian's standard deviation of 0.32 meV, which is four spacings of the lower half of the modes. The modes have Bose–Einstein statistics, and the structure is frozen at every temperature. Anharmonicity, the long free paths of sound waves, any electrons' heat and a film's interfaces are left out.", "known_error": "It usually reads low, and it failed its check on changes. For about 35 chalcogenide glasses and films at room temperature, it gave a median of about 0.75 of the measured value, and 0.6 to 1.15 for eight in ten. Most bulk selenides read about 0.7, as did Ge₂Sb₂Te₅, the best-measured film, while one laboratory's films and two Te-rich glasses mostly read high. It followed the changes among bulk Ge–Ga–Se glasses, but among like tellurides it did worse than assuming none. Other temperatures are unchecked, and many such glasses soften or crystallise below 600 K.", "cautions": ["Some of these results are doubtful; see the notes after them."], "at_300_k_w_per_m_k": 0.147, "along_x_y_and_z_at_300_k_w_per_m_k": [0.129, 0.166, 0.147], "by_temperature_w_per_m_k": {"100 K": 0.138, "150 K": 0.144, "200 K": 0.146, "250 K": 0.147, "300 K": 0.147, "400 K": 0.148, "500 K": 0.148, "600 K": 0.148}, "notes_on_the_results": {"cautions": ["In this cell, some interpolated modes away from Γ are imaginary, and are left out.", "In this cell, halving or doubling the Gaussian changes the value at 300 K by 12%.", "In this cell, halving or doubling the Gaussian changes the value at 100 K by 13%."]}}, "run_times": ["r²SCAN+rVV10 relaxation, perturbation theory and Allen–Feldman sums in our DFT code (98 atoms): 3,206 s on 16 vCPUs (AMD EPYC)."]}